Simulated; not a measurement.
{"fragment": "Ta(N(CH3)2)", "formula": "TaC2H6N", "face": "TaSi₂(10-12)", "about": "Part of a network of reactions for the thermal atomic layer deposition of TaSi2 on itself. The slab was cut from the crystal at rev-vdW-DF2's lattice (a = 4.800, c = 6.586 Å), and is 7.6 Å thick, with its lowest 52% of atoms held and Si outermost. In rev-vdW-DF2 it had the lowest surface energy of 24 endings of 6 low-index faces that aren't polar, each in its smallest cell, at chemical potentials midway between those of the film's equilibria with its two neighbouring solids. In rev-vdW-DF2's tests of this slab with Cl, CO and an adatom, a finer k-mesh than the energies' moved an energy of adsorption by up to 0.009 eV (0.6%), a wider cell (where the site was the same) by 0.01 eV (0.7%), and more held layers by 0.06 eV (3.8%), where the percentages are of those energies' mean size.", "method": "Plane-wave PAW DFT. rev-vdW-DF2 made the structures and vibrations, from starts that learned potentials proposed, and r²SCAN+rVV10, optB88-vdW and RPBE are single points on those structures. optB88-vdW is close kin to rev-vdW-DF2, so their agreement shows little, and RPBE has no dispersion, so it binds large fragments too weakly. A star marks what is adsorbed. Each fragment is alone in its cell on a clean face, where a film that grows is crowded and rough. Energies are electronic, with no zero-point energy unless they say so. The slab is Ta27Si60, with its lowest 45 atoms held, in a cell of 1.53 nm² by 25 Å, with a dipole correction. Its k-mesh is 2×2 shifted for structures and 3×3 shifted for energies, which are extrapolated from a Gaussian smearing of 0.2 eV. Each energy had a search for lower electronic states. rev-vdW-DF2's also tested for a magnet, and the other methods have spin only where it found one. Free molecules and solids were relaxed in rev-vdW-DF2 too, in cells and meshes of their own, and each method has one cutoff for them and the slab. Atoms count as bonded within 1.22 times the sum of their covalent radii plus 0.1 Å, and hollows of different stacking aren't told apart. Wavenumbers are with the slab held still, so by the reduced mass the stretch of a bond to one of its atoms is too low, by up to about half where that atom is much the lighter.", "search": "The learned potential PET-MAD relaxed 112 starts, which were made by docking it at random sites. It then tried 64 changes to the lowest. Another learned potential relaxed 144 more starts. DFT relaxed 5 of the proposed structures.", "known_errors": ["Against 9 binding energies of H, O and small molecules on Ru, Rh and Ir, derived from measurements, the mean absolute error was 0.33 eV (29% of the mean size) in rev-vdW-DF2, 0.49 (43%) in r²SCAN+rVV10, 0.33 (29%) in optB88-vdW and 0.29 (25%) in RPBE. In rev-vdW-DF2, all of them were too strong. RPBE's error is mostly that of NH₃ and two alkanes, which it binds too weakly or not at all. In rev-vdW-DF2, 7 differences between them of over 0.2 eV (0.61 on average) were 25% off, and 100% had the right sign. So rev-vdW-DF2 missed our pass mark (0.2 eV and 25%, with differences under 50% off and 85% right in sign). Trends between faces are barely tested. No measured case had a halogen, a precursor or a large ligand, or was on Mo or a compound.", "In all 26 whole reactions that were checked against tabulated enthalpies (of metal halides, carbonyls and RuO₄), all four methods put the way from the gaseous precursor to the film too far uphill, by a mean 1.6 to 1.9 eV a molecule (47% to 57% of the mean size). Their spread doesn't show this error, and how it's shared among the steps is unknown.", "A random 75 early fragments were searched again, about three times as hard and from another seed. In rev-vdW-DF2 that found a state over 0.1 eV lower (3% of a mean formation energy) in 6 of them, by at most 0.8 eV. The larger ones among them had had about 50 to 65 starts on PET-MAD, where later ones have 112."], "formation_energy_eV": {"reaction": "Ta(solid) + 2 CH4(g) + NH3(g) → Ta(N(CH3)2)* + 2.5 H2(g)", "rev-vdW-DF2": 0.88, "r²SCAN+rVV10": 0.93, "optB88-vdW": 0.84, "RPBE": 1.48, "range": "0.64 eV, 62% of their mean size (0.09 eV without RPBE)", "signs": "agree"}, "in_rev-vdW-DF2": {"bonded": "Ta to 5 Si and 2 Ta", "bonds_to_the_slab_Å": {"Ta1–Si(s)": [2.57, 2.6, 2.65, 2.67, 2.75], "Ta1–Ta(s)": [3.16, 3.25]}, "own_bonds_Å": {"Ta1–N6": 1.99, "C2–N6": 1.46, "N6–C7": 1.45}, "bader_charge_e": 0.78, "bader_charges_e": {"Ta1": 1.19, "C2": 0.31, "N6": -1.14, "C7": 0.35}, "work_function_eV": {"clean": 4.94, "with_it": 4.29}, "d_band_centre_of_the_bonded_atoms_when_clean_eV": 0.62, "largest_move_of_a_slab_atom_Å": 0.27, "wavenumbers_cm-1": "34 43 59 91 118 126 154 193 252 288 317 530 923 1033 1052 1107 1131 1237 1387 1409 1412 1428 1434 1455 2884 2889 2931 2943 2960 3015", "structure_Å": "Ta1 0.00 0.00 0.91; C2 -0.72 -0.78 3.63; H3 -1.65 -0.72 3.04; H4 -0.80 -0.08 4.48; H5 -0.63 -1.81 4.02; N6 0.44 -0.44 2.79; C7 1.69 -0.51 3.52; H8 2.53 -0.26 2.86; H9 1.70 0.18 4.38; H10 1.85 -1.54 3.92; Si(s) -0.19 0.21 -1.67; Ta(s) -2.59 -0.75 -0.74; Ta(s) 0.58 2.73 -0.77; Si(s) 1.65 -1.38 -0.67; Si(s) -0.79 -2.46 -0.03; Si(s) 2.30 0.95 -0.01; Si(s) -1.80 1.64 0.09"}, "run_times": ["a search for a fragment's poses with the learned potential PET-MAD (97 atoms): 1,609 s on 16 vCPUs (Intel Xeon).", "relaxations with a learned potential, and not DFT (97 atoms): 31 s on one shared H100.", "rev-vdW-DF2 relaxation of a slab, 6 runs (87 to 97 atoms): 36 to 1,613 s each on 16 vCPUs (AMD EPYC, Intel Xeon).", "rev-vdW-DF2 single point on a slab, with a search for lower electronic states, 3 runs (87 to 97 atoms): 24 to 686 s each on 16 vCPUs (AMD EPYC, Intel Xeon).", "r²SCAN+rVV10 single point on a slab, with a search for lower electronic states, 2 runs (87 to 97 atoms): 135 to 203 s each on 16 vCPUs (AMD EPYC).", "optB88-vdW single point on a slab, with a search for lower electronic states, 2 runs (87 to 97 atoms): 43 to 99 s each on 16 vCPUs (AMD EPYC, Intel Xeon).", "RPBE single point on a slab, with a search for lower electronic states, 2 runs (87 to 97 atoms): 48 to 259 s each on 16 vCPUs (AMD EPYC, Intel Xeon).", "rev-vdW-DF2 force constants of an adsorbate by finite differences in the DFT code, 2 runs (97 atoms): 597 to 1,645 s each on 16 vCPUs (AMD EPYC, Intel Xeon)."]}